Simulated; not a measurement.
{"property": "how strain changes a hop's barrier", "host": "rutile SnO2", "formula": "SnO2", "defect": "an interstitial Co", "symbol": "Co_i", "method": "Plane-wave PAW DFT, in a supercell of 120 sites with one k-point away from Γ, Gaussian smearing of 0.01 eV and no symmetry, at 0 K and without vibrations, dispersion or spin–orbit coupling. The starts are the lowest form and the highest saddle of the lowest path for long-range travel that a search with elastic bands had found in r²SCAN, without strain and with an older build. r²SCAN relaxed the atoms to 0.005 eV/Å without strain, and to 0.01 at each strain of the series. The saddle, to twice those forces, came from a minimum-mode search that tested its curvature and order once but not its ends, and was mostly followed by relaxations across that mode and our own Newton steps along it. HSE06 and PBEsol each moved the atoms again, without strain. Each method has its own lattice and elastic constants, and its cutoff's middle is 570 eV in r²SCAN, 510 eV in HSE06 and 510 eV in PBEsol. Each relaxed cell was searched for lower electronic states, with an open shell's net spin held. A strained one starts from the unstrained structure and magnetic order, so another form may come lower under strain. Dipoles come from the stress less the perfect supercell's, averaged over the defect's own symmetry. Charged formation energies have Kumagai and Oba's correction, with r²SCAN's static permittivity and its slope in the strain. Their dipoles take the band edge's own slope, in place of the program's estimated offset. A barrier is a plain difference of energies.", "known_error": "This kind missed its check against measurements. The main methods missed five measured migration volumes, all small, by 93% of their mean size on average. Only one was in a host with a gap, germanium, where r²SCAN has the right sign but over twice the size. No saddle's anisotropy was checked. A migration volume can depend on the supercell's size, mostly in oxides and Ge. In r²SCAN a larger supercell changed 13 of 77 migration volumes by over 10% and 0.5 Å³, with a median of 19% among those. Ten of them were among the 32 in oxides, and two among the five in Ge.", "definitions": "Strain and stress are positive in tension. The conventional cell's a lies along x and its b in the plane of x and y, and tensors are listed as xx, yy, zz, yz, xz and xy. The elastic dipole is minus the formation energy's slope in the strain, with the atoms' chemical potentials fixed. The relaxation volume is that energy's slope in the pressure, where 1 Å³ is 6.24 meV/GPa. It's the crystal's change of volume at a fixed number of sites. An atom's listed neighbours are only its nearest, and may leave out bonds that are over about a tenth longer. A charged defect's values depend on where its electrons go, and have the Fermi level tied to the valence band's top unless they name the conduction band. Where a strain splits either edge, dipoles and slopes take its mean. The barrier is the saddle's energy over the lowest form's, which needn't lie beside it, and leaves out the defect's formation. The migration dipole is the saddle's less the mean over the lowest form's orientations, and a positive migration volume means that pressure raises the barrier. Under biaxial strain the crystal is a film on the named plane with a free face, and under uniaxial stress a bar along the named direction with free sides, both by linear elasticity. Slopes are for the printed orientation under each equivalent plane or direction. The series takes at each sign the one that lowers the energy most, as if the defect could turn, and does so for the form and the saddle separately, so it gives the easiest copy of this hop, which needn't be enough for long-range travel. The barrier's slopes hold only while a strain splits the lowest form's orientations by less than kT.", "notes": ["This charge needn't be the stable one at a given Fermi level.", "Without strain, one such path runs only along one line, or any equivalent one, and the search found none as low that spreads further.", "All the methods share a supercell and k-point that needn't have the host's symmetry. Where an unpaired electron has nearly equal orbitals to choose from, that can pick one or turn the dipole."], "host_crystal": {"space_group": "P4_2/mnm", "a_b_c_Å": {"r²SCAN": [4.76, 4.76, 3.201], "HSE06": [4.755, 4.755, 3.188], "PBEsol": [4.769, 4.769, 3.212]}, "volume_per_atom_Å3": {"r²SCAN": 12.08, "HSE06": 12.01, "PBEsol": 12.18}, "bulk_modulus_GPa": {"r²SCAN": 203, "HSE06": 206, "PBEsol": 187}, "elastic_constants_in_r²SCAN_GPa": {"C11": 255, "C12": 174, "C13": 152, "C33": 437, "C44": 100, "C66": 205}, "band_gap_eV": {"r²SCAN": 1.78, "HSE06": 2.94, "PBEsol": 0.92}, "gap_under_pressure_meV_per_GPa": {"r²SCAN": 53.5, "HSE06": 55.0, "PBEsol": 53.6}}, "lowest_form": {"charge": 2, "net_spin_μB": 3, "structure_in_r²SCAN": {"point_group_within_0.04_Å": "2/m", "in_words": "One Co lies between the sites, with 2 O at 1.90 Å, 4 O at 2.18 Å and 2 Sn at 2.66 Å. The largest moments, in μB, are 2.53 on Co.", "nearest_atoms_Å": ["Co 0.00 0.00 0.00", "O -1.05 -1.59 0.00", "O 1.05 1.59 0.00", "O -1.37 0.84 -1.47", "O 1.37 -0.84 1.47", "O 1.37 -0.84 -1.47", "O -1.37 0.84 1.47", "Sn 2.66 0.02 0.00", "Sn -2.66 -0.02 0.00"]}, "Bader_charges_and_volumes_in_r²SCAN": "Co +1.26 e and 8.4 Å³; the perfect host's O -1.31 e and 13.2 Å³; the perfect host's Sn +2.63 e and 9.9 Å³", "elastic_dipole_eV": {"r²SCAN": [9.1, 15.2, 5.5, 0.0, 0.0, 0.4], "HSE06": [9.8, 15.8, 5.0, 0.0, 0.0, 0.7], "PBEsol": [7.8, 14.0, 6.2, 0.0, 0.0, -0.6]}, "relaxation_volume_Å3": {"r²SCAN": 8.7, "HSE06": 8.9, "PBEsol": 8.7}, "relaxation_volume_with_the_Fermi_level_at_the_conduction_band_Å3": {"r²SCAN": 25.8, "HSE06": 26.6, "PBEsol": 25.9}}, "saddle": {"charge": 2, "net_spin_μB": 3, "structure_in_r²SCAN": {"point_group_within_0.04_Å": "-4", "in_words": "One Co lies between the sites, with 4 O at 1.93 Å and 4 Sn at 2.75 Å. The largest moments, in μB, are 2.51 on Co.", "nearest_atoms_Å": ["Co 0.00 0.00 0.00", "O -1.48 0.97 -0.76", "O -0.97 -1.48 0.76", "O 1.48 -0.97 -0.76", "O 0.97 1.48 0.76", "Sn -0.02 2.62 -0.84", "Sn 0.02 -2.62 -0.84", "Sn 2.62 0.02 0.84", "Sn -2.62 -0.02 0.84"]}, "Bader_charges_and_volumes_in_r²SCAN": "Co +1.22 e and 9.0 Å³", "elastic_dipole_eV": {"r²SCAN": [14.0, 14.0, 8.3, 0.0, 0.0, 0.0], "HSE06": [14.8, 14.8, 7.9, 0.0, 0.0, 0.0], "PBEsol": [12.4, 12.4, 8.5, 0.0, 0.0, 0.0]}, "relaxation_volume_Å3": {"r²SCAN": 10.2, "HSE06": 10.6, "PBEsol": 10.1}, "relaxation_volume_with_the_Fermi_level_at_the_conduction_band_Å3": {"r²SCAN": 27.4, "HSE06": 28.2, "PBEsol": 27.3}}, "hop": {"largest_moves_between_its_ends": "Co by (0.0, 0.0, 1.6) Å", "barrier_eV": {"r²SCAN": 0.22, "HSE06": 0.24, "PBEsol": 0.24}, "migration_dipole_eV": {"r²SCAN": [1.8, 1.8, 2.9, 0.0, 0.0, 0.0], "HSE06": [2.0, 2.0, 2.9, 0.0, 0.0, 0.0], "PBEsol": [1.5, 1.5, 2.3, 0.0, 0.0, 0.0]}, "migration_volume_Å3": {"r²SCAN": 1.6, "HSE06": 1.7, "PBEsol": 1.4}, "slopes_of_the_barrier": {"meV_per_%_of_biaxial_strain": {"(0 0 1)": {"r²SCAN": -16, "HSE06": -20, "PBEsol": -14}}, "meV_per_%_of_strain_under_uniaxial_stress": {"[1 0 0], [0 1 0]": {"r²SCAN": -3, "HSE06": -4, "PBEsol": -3}}}, "classical_rates_with_an_assumed_prefactor_of_1e13_per_s": {"at_400_°C": {"log10_of_hops_per_s": {"r²SCAN": 11.4, "HSE06": 11.2, "PBEsol": 11.2}, "factor_at_1_GPa_of_pressure": {"r²SCAN": 0.84, "HSE06": 0.83, "PBEsol": 0.86}, "range_of_the_methods_in_decades": 0.2}}}, "agreement_of_the_methods": "Each of the defect's volumes and slopes has 3 methods. Of the 6 that aren't close to zero, they agree on every sign, and their range is a median 4% of the largest size.", "series_in_r²SCAN": {"hydrostatic_pressure": {"volume_change_%": [-1.5, 0.0, 1.5], "pressure_GPa": [3.18, 0.0, -2.92], "lowest_form": {"mean_distance_from_Co_to_its_2_nearest_O_Å": [1.901, 1.902, 1.903]}, "saddle": {"mean_distance_from_Co_to_its_4_nearest_O_Å": [1.921, 1.925, 1.929]}, "barrier_eV": [0.247, 0.215, 0.186]}, "biaxial_strain_on_(0 0 1)": {"strain_%": [-2.0, -1.0, 0.0, 1.0, 2.0], "stress_GPa": [-6.9, -3.34, 0.0, 3.11, 6.0], "volume_change_per_unit_strain": 1.31, "lowest_form": {"mean_distance_from_Co_to_its_2_nearest_O_Å": [1.897, 1.899, 1.902, 1.906, 1.91]}, "saddle": {"mean_distance_from_Co_to_its_4_nearest_O_Å": [1.915, 1.92, 1.925, 1.931, 1.937]}, "barrier_eV": [0.251, 0.232, 0.215, 0.199, 0.184]}, "uniaxial_stress_along_[1 0 0]_unless_another_is_named": {"strain_%": [-1.0, 0.0, 1.0], "stress_GPa": [-1.27, 0.0, 1.29], "volume_change_per_unit_strain": 0.26, "lowest_form": {"direction": ["[1 0 0]", null, "[0 1 0]"], "mean_distance_from_Co_to_its_2_nearest_O_Å": [1.907, 1.902, 1.908]}, "saddle": {"mean_distance_from_Co_to_its_4_nearest_O_Å": [1.925, 1.925, 1.927]}, "barrier_eV": [0.27, 0.215, 0.263]}}, "run_times": ["r²SCAN relaxation and search for lower states of the perfect supercell, in the DFT code (120 atoms): 69 s on 8 vCPUs (AMD EPYC).", "r²SCAN relaxation and search for lower states, in the DFT code (121 atoms): 956 s on 8 vCPUs (Intel Xeon).", "r²SCAN relaxations and searches for lower states under strain of the perfect supercell, in the DFT code, 4 runs (120 atoms): 148 to 257 s each on 8 vCPUs (AMD EPYC, Intel Xeon).", "r²SCAN relaxations and searches for lower states under strain, in the DFT code (121 atoms): 8,528 s on 8 vCPUs (Intel Xeon).", "r²SCAN saddle search and search for lower states, in the DFT code (121 atoms): 1,649 s on 8 vCPUs (Intel Xeon).", "r²SCAN saddle searches and searches for lower states under strain, in the DFT code (121 atoms): 2,334 s on 8 vCPUs (Intel Xeon).", "HSE06 relaxation and search for lower states of the perfect supercell, in the DFT code (120 atoms): 27 s on one H200.", "HSE06 relaxation and search for lower states, in the DFT code (121 atoms): 62 s on one H100.", "HSE06 saddle search and search for lower states, in the DFT code (121 atoms): 35 s on one H100.", "PBEsol relaxation and search for lower states of the perfect supercell, in the DFT code (120 atoms): 44 s on 8 vCPUs (AMD EPYC).", "PBEsol relaxation and search for lower states, in the DFT code (121 atoms): 621 s on 8 vCPUs (Intel Xeon).", "PBEsol saddle search and search for lower states, in the DFT code (121 atoms): 179 s on 8 vCPUs (Intel Xeon)."]}